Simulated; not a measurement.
{"fragment": "CH2CH", "formula": "C2H3", "face": "NiAl(100)", "about": "Part of a network of reactions for the thermal atomic layer deposition of NiAl on itself. The slab was cut from the crystal at rev-vdW-DF2's lattice (a = 2.881 Å), and is 8.6 Å thick, with its lowest 57% of atoms held and Al outermost. In rev-vdW-DF2 its surface energy is 26% above that of the lowest face that was tried, (110), at chemical potentials midway between those of the film's equilibria with its two neighbouring solids. In rev-vdW-DF2's tests of this slab with Cl, CO and an adatom, a finer k-mesh than the energies' moved an energy of adsorption by up to 0.02 eV (1.4%), a wider cell (where the site was the same) by 0.007 eV (0.4%), and more held layers by 0.03 eV (1.9%), where the percentages are of those energies' mean size.", "method": "Plane-wave PAW DFT. rev-vdW-DF2 made the structures and vibrations, from starts that learned potentials proposed, and r²SCAN+rVV10, optB88-vdW and RPBE are single points on those structures. optB88-vdW is close kin to rev-vdW-DF2, so their agreement shows little, and RPBE has no dispersion, so it binds large fragments too weakly. A star marks what is adsorbed. Each fragment is alone in its cell on a clean face, where a film that grows is crowded and rough. Energies are electronic, with no zero-point energy unless they say so. The slab is Al48Ni36, with its lowest 48 atoms held, in a cell of 1.00 nm² by 25 Å, with a dipole correction. Its k-mesh is 2×2 shifted for structures and 3×3 shifted for energies, which are extrapolated from a Gaussian smearing of 0.2 eV. Each energy had a search for lower electronic states. rev-vdW-DF2's also tested for a magnet, and the other methods have spin only where it found one. Free molecules and solids were relaxed in rev-vdW-DF2 too, in cells and meshes of their own, and each method has one cutoff for them and the slab. Atoms count as bonded within 1.22 times the sum of their covalent radii plus 0.1 Å, and hollows of different stacking aren't told apart. Wavenumbers are with the slab held still, so by the reduced mass the stretch of a bond to one of its atoms is too low, by up to about half where that atom is much the lighter.", "search": "The learned potential PET-MAD relaxed 40 starts, which were made by docking it at random sites. It then tried 16 changes to the lowest. Another learned potential relaxed 96 more starts. DFT relaxed 3 of the proposed structures.", "known_errors": ["Against 9 binding energies of H, O and small molecules on Ru, Rh and Ir, derived from measurements, the mean absolute error was 0.33 eV (29% of the mean size) in rev-vdW-DF2, 0.49 (43%) in r²SCAN+rVV10, 0.33 (29%) in optB88-vdW and 0.29 (25%) in RPBE. In rev-vdW-DF2, all of them were too strong. RPBE's error is mostly that of NH₃ and two alkanes, which it binds too weakly or not at all. In rev-vdW-DF2, 7 differences between them of over 0.2 eV (0.61 on average) were 25% off, and 100% had the right sign. So rev-vdW-DF2 missed our pass mark (0.2 eV and 25%, with differences under 50% off and 85% right in sign). Trends between faces are barely tested. No measured case had a halogen, a precursor or a large ligand, or was on Mo or a compound.", "A random 75 early fragments were searched again, about three times as hard and from another seed. In rev-vdW-DF2 that found a state over 0.1 eV lower (3% of a mean formation energy) in 6 of them, by at most 0.8 eV. The larger ones among them had had about 50 to 65 starts on PET-MAD, where later ones have 112."], "formation_energy_eV": {"reaction": "2 CH4(g) → CH2CH* + 2.5 H2(g)", "rev-vdW-DF2": 1.2, "r²SCAN+rVV10": 1.33, "optB88-vdW": 1.12, "RPBE": 1.85, "range": "0.73 eV, 53% of their mean size (0.21 eV without RPBE)", "signs": "agree"}, "in_rev-vdW-DF2": {"bonded": "C to 2 Al (×2)", "bonds_to_the_slab_Å": {"C1–Al(s)": [2.03, 2.03], "C3–Al(s)": [2.16, 2.28]}, "own_bonds_Å": {"C1–H2": 1.1, "C1–C3": 1.54, "C3–H4": 1.13, "C3–H5": 1.11}, "bader_charge_e": -2.13, "bader_charges_e": {"C1": -1.28, "H2": -0.0, "C3": -0.83, "H4": -0.04, "H5": 0.02}, "work_function_eV": {"clean": 4.22, "with_it": 4.05}, "largest_move_of_a_slab_atom_Å": 0.28, "wavenumbers_cm-1": "194 253 284 396 408 518 729 924 954 1002 1134 1360 2675 2851 2931", "poses_and_their_eV_above_it_on_the_structures_mesh": [["C to 2 Al (×2)", 0.0], ["C to 2 Al; C to 1 Al", 0.02]], "structure_Å": "C1 0.00 0.00 1.48; H2 -0.44 0.31 2.44; C3 1.26 -0.88 1.63; H4 2.13 -0.34 2.08; H5 1.16 -1.70 2.38; Al(s) 0.24 1.46 0.09; Al(s) -1.26 -0.76 0.09; Al(s) 1.17 -2.31 0.00; Al(s) 2.63 -0.16 -0.05"}, "run_times": ["a search for a fragment's poses with the learned potential PET-MAD (89 atoms): 142 s on 16 vCPUs (Intel Xeon).", "relaxations with a learned potential, and not DFT (89 atoms): 11 s on one shared H100.", "rev-vdW-DF2 relaxation of a slab, 4 runs (84 to 89 atoms): 53 to 151 s each on 16 vCPUs (AMD EPYC, Intel Xeon).", "rev-vdW-DF2 single point on a slab, with a search for lower electronic states, 4 runs (84 to 89 atoms): 25 to 516 s each on 16 vCPUs (AMD EPYC, Intel Xeon).", "r²SCAN+rVV10 single point on a slab, with a search for lower electronic states, 2 runs (84 to 89 atoms): 133 to 214 s each on 16 vCPUs (AMD EPYC, Intel Xeon).", "optB88-vdW single point on a slab, with a search for lower electronic states, 2 runs (84 to 89 atoms): 37 to 62 s each on 16 vCPUs (AMD EPYC).", "RPBE single point on a slab, with a search for lower electronic states, 2 runs (84 to 89 atoms): 58 to 92 s each on 16 vCPUs (Intel Xeon).", "rev-vdW-DF2 force constants of an adsorbate by finite differences in the DFT code (89 atoms): 429 s on 16 vCPUs (AMD EPYC)."]}